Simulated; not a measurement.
{"step": "MoBr4* → MoBr3* + Br*", "covered_by": "NH*, 12 in the cell, or 10.7 a nm²", "face": "Mo(110)", "about": "Part of a network of reactions for the thermal atomic layer deposition of Mo on itself. The slab was cut from the crystal at rev-vdW-DF2's lattice (a = 3.149 Å), and is 6.7 Å thick, with its lowest 50% of atoms held. In rev-vdW-DF2's tests of this slab with Cl, CO and an adatom, a finer k-mesh than the energies' moved an energy of adsorption by up to 0.03 eV (1.5%), a wider cell (where the site was the same) by 0.02 eV (0.8%), and more held layers by 0.02 eV (0.9%), where the percentages are of those energies' mean size. ", "method": "Plane-wave PAW DFT in our DFT code. rev-vdW-DF2 made the structures and vibrations, from starts that learned potentials proposed, and r²SCAN+rVV10, optB88-vdW and RPBE are single points on those structures. optB88-vdW is close kin to rev-vdW-DF2, so their agreement shows little. RPBE has no dispersion, so it binds large fragments too weakly, to the slab and to each other. A star marks what is adsorbed. Energies are electronic, with no zero-point energy unless they say so. PET-MAD ran with D3 dispersion. The slab is Mo64, with its lowest 32 atoms held, in a cell of 1.12 nm² by 25 Å, with a dipole correction. Its k-mesh is 2×2 shifted for structures and 3×3 for energies, which are extrapolated from a Gaussian smearing of 0.2 eV. Each energy had a search for lower electronic states. rev-vdW-DF2's also tested for a magnet, and the other methods have spin only where it found one. In a bond or a structure the slab's atoms are marked (s) and the layer's (l), and z is from the slab's highest atom under the layer alone. Atoms count as bonded within 1.22 times the sum of their covalent radii plus 0.1 Å, and hollows of different stacking aren't told apart. Wavenumbers are with the slab held still, so by the reduced mass the stretch of a bond to one of its atoms is too low, by up to about half where that atom is much the lighter. The layer is held still too, so the stretch of a heavy atom's bond to one of its light atoms can be several times too low. The layer's copies are spectators, and whatever the equation names is added to them. Every structure has that same count, which stay whole on the slab but are arranged anew, and its energy is taken against the layer alone, as its own search arranged it, which needn't be the lowest way. What is added can squeeze the spectators into the rest of a small cell, which can cost more than on a wide face at this coverage. Only a metal atom that is added, bare or in a complex, may bond to spectators, and not if one of its ligands is their like. Any other bond to one counts as another species, and so as another step. Whether such a layer would form, or last at a process's temperature, isn't tested here. Each reactant and product is at its lowest found, in a cell of its own with the whole layer. But MoBr4* was sought by landing the free molecule, so a lower form may lie behind a barrier. A path may pass through such a form, and the values still count from the given one.", "the_layer_alone_in_rev-vdW-DF2": {"copies_by_their_bonds": {"N to 3 Mo": 8, "N to 4 Mo": 4}}, "search": "The learned potential PET-MAD began 18 scans and 40 guesses with the bonds half made, tried tops in 64 further arrangements of the spectators, and refined the lowest. DFT tried 1 of its lowest paths, and a lower one may exist. Moves between sites, of the spectators too, are taken to be faster than the step.", "known_errors": ["Against 15 barriers of small molecules on Ru, Rh, Ir and NiAl, derived from measurements (three are those of functionals that match molecular beams, one of them RPBE), the mean absolute error was 0.41 eV (46% of the mean size) in rev-vdW-DF2, 0.50 (55%) in r²SCAN+rVV10, 0.35 (39%) in optB88-vdW and 0.16 (18%) in RPBE. On average rev-vdW-DF2 put the 7 from the gas 0.56 eV (77%) too low, the 5 splittings on the surface 0.29 eV (31%) too low and the 3 recombinations 0.28 eV (22%) too high. In rev-vdW-DF2, 29 differences between them of over 0.2 eV (0.87 on average) were 58% off, and 86% had the right sign. So rev-vdW-DF2 missed our pass mark (0.2 eV and 25%, with differences under 50% off and 85% right in sign). RPBE met it. Trends between faces are barely tested. No measured case had a halogen, a precursor or a large ligand, or was on Mo or a silicide.", "In all 26 whole reactions that were checked against tabulated enthalpies (of metal halides, carbonyls and RuO₄), all four methods put the way from the gaseous precursor to the film too far uphill, by a mean 1.6 to 1.9 eV a molecule (47% to 57% of the mean size). Their spread doesn't show this error, and how it's shared among the steps is unknown.", "That check is of clean faces. Among spectators only two values were checked, water's binding among O on Ru and CO's barrier to burning among O on Rh (with 0.44 of a layer, against the measured 0.5), and the mean absolute error was 0.18 eV (20% of the mean size) in rev-vdW-DF2, 0.33 (37%) in r²SCAN+rVV10, 0.18 (21%) in optB88-vdW and 0.27 (30%) in RPBE. These are too few for a pass.", "A lower arrangement may exist. A fragment that is no step's reactant has seldom had such a start.", "Of 161 random states and tops on covered faces, a search twice as long from another seed found one lower by over 0.1 eV for 29 (18%), by 1.12 eV at most, and only a higher one for 25. It found one for 1 of the 2 that had none.", "In 14 random cases with no spin in the narrower cells, VASP's r²SCAN+rVV10 gave the saddles' heights over their two ends within 0.008 eV of this program's on average (1.0% of their mean size), and 0.04 eV at worst."], "outcome": "The top is a saddle that was converged on DFT's forces, with a negative curvature along its mode. DFT relaxations from its two sides gave the structures before and after it. Those could stop at 0.05 eV/Å, so either may be a shelf and no true minimum.", "top_above_the_reactants_eV": {"covered": {"rev-vdW-DF2": 0.01, "r²SCAN+rVV10": -0.01, "optB88-vdW": 0.0, "RPBE": 0.02, "range": "0.03 eV, of values near zero (0.02 eV without RPBE)"}}, "top_above_the_free_molecule_eV": {"covered": {"rev-vdW-DF2": -3.16, "r²SCAN+rVV10": -3.15, "optB88-vdW": -3.08, "RPBE": -0.7, "range": "2.46 eV, 98% of their mean size (0.08 eV without RPBE)", "signs": "agree"}}, "entrance": "PET-MAD pressed the molecule through the layer onto the slab and lifted it off in several ways, and DFT relaxed only the highest point of the lowest one or two, with the height of its centre held and springs that keep its bonds from stretching far, which can raise it. A point whose layer then moved by over 0.8 Å is passed over, so the easiest way in may be lower. It lay 4.0 Å from the slab, and at -0.81 eV against the free molecule in rev-vdW-DF2. So no clear barrier over the gas was seen, but the potential may hide one further in.", "rates": {"about": "By transition-state theory, at kT/h over the highest in free energy of the top and the two sides, with no tunnelling, diffusion or count of equivalent paths. Where two fragments meet, a constant is per site, and is to be multiplied by both coverages. The adsorbate's atoms vibrate harmonically on a rigid slab, with imaginary modes and those under 50 cm⁻¹ raised to that, which understates the entropy of what is loosely bound. They leave out the layer's own vibrations and the entropy of its arrangements. The products apart have no energy here, so no rise to them is counted.", "°C": [200, 300, 400], "forward": {"rev-vdW-DF2_zero_point_change_to_the_top_eV": -0.01, "rev-vdW-DF2_prefactor_over_the_top_at_300_°C_per_s": "2.3e+12", "log10_rate_constant_per_s": {"rev-vdW-DF2": [12.3, 12.4, 12.4], "r²SCAN+rVV10": [12.5, 12.5, 12.5], "optB88-vdW": [12.4, 12.4, 12.4], "RPBE": [12.2, 12.2, 12.2], "range": [0.3, 0.3, 0.3], "range_without_RPBE": [0.2, 0.1, 0.1]}}, "from_the_gas": {"about": "Of an ideal gas that is trapped at every collision, and then either leaves or takes this step, on 15 sites a nm². It assumes a free way to where the path begins, which may be a ready hole in the layer, so the real chance may be orders of magnitude lower.", "collisions_per_site_and_s_at_10_Pa": [4000.0, 3600.0, 3300.0], "log10_chance_per_collision_if_the_way_in_is_free": {"rev-vdW-DF2": [0.0, 0.0, 0.0], "r²SCAN+rVV10": [0.0, 0.0, 0.0], "optB88-vdW": [0.0, 0.0, 0.0], "RPBE": [-0.2, -0.9, -1.6], "range": [0.2, 0.9, 1.6], "range_without_RPBE": [0.0, 0.0, 0.0]}}}, "in_rev-vdW-DF2": {"apart": {"MoBr4*": "Mo to 3 Mo; Br to 1 Mo (×2); Mo to a spectator's N"}, "along_the_path": {"before": {"eV_against_the_top_on_the_structures_mesh": -0.01, "parting_Mo1–Br4_Å": 2.82, "bonded": "Mo to 3 Mo; Br to 1 Mo (×2); Mo to a spectator's N"}, "top": {"eV_against_the_top_on_the_structures_mesh": 0.0, "parting_Mo1–Br4_Å": 3.03, "bonded": "Mo to 3 Mo; Br to 2 Mo; Br to 1 Mo; Mo to a spectator's N"}, "after": {"eV_against_the_top_on_the_structures_mesh": -0.42, "parting_Mo1–Br4_Å": 4.53, "bonded": "Mo to 4 Mo; Br to 3 Mo; Br to 1 Mo; Mo to a spectator's N"}}, "at_the_top": {"bonds_to_the_slab_Å": {"Mo1–Mo(s)": [2.62, 2.88, 2.91], "Br4–Mo(s)": [2.64, 3.08], "Br5–Mo(s)": [2.77]}, "own_bonds_Å": {"Mo1–Br2": 2.64, "Mo1–Br3": 2.59, "Mo1–Br4": 3.03, "Mo1–Br5": 2.59}, "bader_charge_e": -0.95, "bader_charges_e": {"Mo1": 1.03, "Br2": -0.54, "Br3": -0.52, "Br4": -0.46, "Br5": -0.46}, "work_function_eV": {"the_layer_alone": 2.9, "with_it": 4.95}, "wavenumbers_cm-1": "23i 36 59 60 92 98 103 111 124 130 139 157 174 203 217", "to_the_nearest_spectators_Å": ["Mo1–N(l) 2.15", "Br3–H(l) 2.42", "Br3–H(l) 2.47"], "structure_Å": "Mo1 0.00 0.00 2.23; Br2 -1.72 0.19 4.22; Br3 1.81 0.90 3.85; Br4 -0.57 2.97 2.45; Br5 1.30 -2.19 2.69; Mo(s) -0.65 -1.71 -0.03; Mo(s) -1.56 0.87 -0.02; Mo(s) 1.21 0.72 0.02; Mo(s) -2.42 3.43 0.04; Mo(s) 0.33 3.28 -0.01; Mo(s) 2.14 -1.89 0.07; N(l) -1.82 -0.70 1.32; H(l) 2.15 2.37 1.95; H(l) 3.09 -0.11 1.98"}}, "notes": ["The clean face's top is no saddle."], "doubts": ["Some of these results are doubtful; see the notes after them."], "notes_on_the_results": {"doubts": ["In rev-vdW-DF2 1 of 5 starts of MoBr4* didn't stay as they were. The lowest of those became MoBr3* + Br*, 0.41 eV below the given state, which may be short-lived.", "In rev-vdW-DF2 4 of 6 starts of MoBr4* on the clean face didn't stay as they were. The lowest of those became Mo* + 4 Br*, 1.16 eV below the given state, which may be short-lived.", "On PET-MAD 110 of 112 starts of MoBr4* on the clean face broke up, so it may split as it lands. Its state is only the lowest that stayed whole."]}, "run_times": ["a search for a fragment's layers with the learned potential PET-MAD (100 atoms): 1,037 s on 16 vCPUs (AMD EPYC).", "anneals by molecular dynamics, and relaxations with a learned potential, and not DFT (88 atoms): 86 s on one shared H100.", "relaxations with a learned potential, and not DFT (88 atoms): 1 s on one shared H100.", "rev-vdW-DF2 relaxation of a slab in our DFT code, 4 runs (88 atoms): 40 to 48 s each on 16 vCPUs (AMD EPYC).", "rev-vdW-DF2 single point on a slab in our DFT code, with a search for lower electronic states, 4 runs (88 to 93 atoms): 22 to 530 s each on 16 vCPUs (AMD EPYC).", "a search for a fragment's poses with the learned potential PET-MAD (69 atoms): 486 s on 16 vCPUs (AMD EPYC).", "a search for a step's saddles with the learned potential PET-MAD, 2 runs (69 to 93 atoms): 613 to 894 s each on 16 vCPUs (AMD EPYC).", "a search for a fragment's poses among spectators with the learned potential PET-MAD (93 atoms): 657 s on 16 vCPUs (AMD EPYC).", "rev-vdW-DF2 search for a saddle and its ends in our DFT code, with the learned potential PET-MAD choosing the steps (93 atoms): 1,219 s on 16 vCPUs (Intel Xeon).", "r²SCAN+rVV10 single point on a slab in our DFT code, with a search for lower electronic states, 2 runs (88 to 93 atoms): 134 to 177 s each on 16 vCPUs (AMD EPYC).", "optB88-vdW single point on a slab in our DFT code, with a search for lower electronic states, 2 runs (88 to 93 atoms): 40 to 49 s each on 16 vCPUs (AMD EPYC).", "RPBE single point on a slab in our DFT code, with a search for lower electronic states, 2 runs (88 to 93 atoms): 44 to 64 s each on 16 vCPUs (AMD EPYC).", "rev-vdW-DF2 force constants of an adsorbate by finite differences in our DFT code (93 atoms): 899 s on 16 vCPUs (Intel Xeon)."]}